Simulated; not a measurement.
{"material": "amorphous Hf₇₆Ti₂₄ oxide", "family": "optical oxide films and glasses", "design": {"base": "Hf", "second": "Ti", "second_percent": 24, "third": null, "third_percent": 0, "fourth": null, "fourth_percent": 0}, "nominal_atomic_percent": {"Hf": 25.33, "O": 66.67, "Ti": 8.0}, "method": "One cell of this glass, which learned potentials quenched from the melt and DFT then relaxed. One cell's values scatter about the glass's. Springs kept the hot anions from pairing. So fast a quench leaves more disorder than a real glass has, and the composition may really crystallise or unmix. VASP then calculated the cells in r²SCAN+rVV10 at one k-point, without spin. A learned potential proposes how the ions follow a strain or a field, and directions in which it slides are pinned. That can leave one cell's modulus a fifth too high. The moduli are Voigt's averages, an upper bound. Neighbours are counted within 1.32 times the cation's usual distance to its three nearest anions, and their means are over the cations. The mean bond length averages each kind of bond's median. The formation energy is from the elements' crystals and molecules, with no correction. The electrons' responses are plain r²SCAN's. The spectrum is of independent electrons on a finer mesh, with the empty bands raised by HSE06's shift. Tauc's line is fitted where α is 30,000 to 200,000 per cm, and no gap is given where it ends well below the cells' lowest transitions. The index is at 633 nm, from ε∞ in a finite field, with that spectrum's dispersion.", "check_against_measurements": {"summary": "Against measurements on dense films and bulk glasses of oxides and oxynitrides, this method's mean error, and its root-mean-square error in a change, were: density 1% low and 5% (45 cases); Young's modulus 18% low and 21% (29 cases); index 1% high and 3% (34 cases); dielectric constant κ 3% low and 37% (76 cases); Tauc gap 13% low and 23% (31 cases, and 1 with no value). Over amorphous materials of all sorts, they were 1% high and 2% for 50 bond lengths, and 1% high and 13% for 53 coordination numbers. No formation energy or thermal conductivity was compared.", "properties": {"density": {"bar": "met", "least_change_taken_as_resolved": "12%"}, "Young's modulus": {"bar": "missed, with an error in a change of 21% (23% among films), against a bar of 11% and 64% for predicting no change", "least_change_taken_as_resolved": "26%"}, "refractive index": {"bar": "missed, with an error in a change of 4.1% among films, against a bar of 3.5% and 19% for predicting no change", "least_change_taken_as_resolved": "7%"}, "dielectric constant κ": {"bar": "missed, with an error in a change of 37% (45% among films), against a bar of 15% and 90% for predicting no change", "least_change_taken_as_resolved": "57%"}, "Tauc gap": {"bar": "missed, with an error in a change of 23%, against a bar of 9% and 39% for predicting no change", "least_change_taken_as_resolved": "26%"}, "mean bond length": {"bar": "missed, with an error in a change of 2.7% among films, against a bar of 2% and 22% for predicting no change", "least_change_taken_as_resolved": "4%"}, "mean coordination number": {"bar": "missed, with an error in a change of 13% (15% among films), against a bar of 10% and 69% for predicting no change", "least_change_taken_as_resolved": "17%"}}}, "atoms_in_the_cell": {"Hf": 25, "O": 66, "Ti": 8}, "density_g_per_cm3": 8.148, "youngs_modulus_gpa": 152.352, "mean_coordination": 6.333, "mean_bond_length_angstrom": 2.074, "formation_energy_ev_per_atom": -3.633, "static_dielectric_constant": 17.873, "refractive_index": 2.144, "tauc_gap_ev": 4.483, "bulk_modulus_gpa": 122.732, "shear_modulus_gpa": 58.909, "electronic_dielectric_constant": 4.438, "hse06_gap_between_levels_at_gamma_ev": 4.654, "failures": [], "structure_from_the_learned_potential": {"cubic_cell_side_angstrom": 10.647, "positions_angstrom": {"Hf": [[9.658, 0.467, 8.898], [4.685, 6.255, 7.717], [0.305, 3.05, 4.117], [3.165, 4.286, 4.074], [1.692, 0.862, 5.912], [7.975, 3.936, 8.554], [7.533, 8.504, 2.171], [2.84, 3.409, 0.847], [2.548, 3.951, 7.273], [1.002, 5.948, 9.218], [8.223, 6.606, 5.859], [7.993, 7.865, 8.838], [6.989, 0.557, 0.209], [10.208, 2.899, 0.569], [4.837, 9.49, 8.087], [4.145, 9.572, 0.572], [4.418, 9.872, 4.891], [2.127, 0.622, 2.397], [2.287, 1.058, 9.212], [5.552, 6.142, 0.629], [5.259, 1.685, 3.171], [7.718, 9.969, 5.486], [5.905, 4.104, 5.465], [1.081, 5.923, 2.076], [8.129, 4.117, 3.044]], "O": [[10.645, 2.049, 6.072], [0.149, 10.477, 1.929], [7.224, 8.151, 4.324], [9.321, 2.406, 2.456], [2.993, 5.569, 8.707], [3.265, 2.979, 9.442], [9.434, 9.44, 4.169], [9.21, 2.48, 8.142], [0.936, 7.609, 8.051], [6.11, 1.794, 1.411], [10.071, 6.849, 5.224], [9.327, 7.714, 1.606], [9.052, 4.306, 10.243], [8.075, 9.799, 9.39], [8.142, 10.461, 2.001], [10.636, 9.604, 10.047], [5.904, 9.797, 6.448], [1.131, 4.456, 0.177], [9.251, 3.744, 4.786], [2.222, 9.439, 1.301], [6.545, 2.661, 9.375], [0.764, 4.547, 7.851], [6.095, 0.129, 4.232], [1.164, 4.861, 3.854], [4.249, 7.972, 4.455], [4.846, 4.044, 7.484], [4.549, 2.812, 4.946], [2.91, 1.222, 0.534], [8.829, 1.432, 10.546], [7.378, 3.33, 6.611], [3.432, 10.293, 6.684], [7.311, 7.236, 0.131], [1.152, 7.106, 0.391], [8.487, 1.075, 4.65], [5.923, 7.207, 2.362], [2.907, 5.145, 2.092], [2.581, 1.922, 7.411], [1.134, 2.608, 1.965], [4.972, 5.19, 3.828], [0.907, 0.021, 7.829], [2.023, 2.992, 5.258], [5.269, 0.03, 9.687], [8.608, 0.371, 7.023], [7.324, 5.117, 1.438], [5.94, 5.373, 9.283], [4.326, 7.622, 0.175], [5.976, 7.83, 8.423], [2.969, 9.74, 9.22], [9.553, 6.748, 9.662], [0.631, 0.992, 3.966], [1.288, 9.225, 5.725], [3.5, 2.635, 2.668], [4.697, 4.259, 0.486], [4.188, 10.526, 2.432], [5.949, 6.236, 6.09], [3.584, 7.928, 7.455], [6.712, 3.009, 3.798], [9.85, 5.017, 1.964], [2.974, 0.507, 4.351], [8.206, 5.801, 7.671], [8.273, 8.378, 6.837], [3.332, 5.254, 5.925], [7.433, 5.515, 4.324], [0.551, 1.748, 9.85], [1.021, 7.705, 3.05], [6.182, 9.485, 1.036]], "Ti": [[0.475, 8.843, 0.882], [8.872, 2.135, 6.216], [5.06, 3.65, 9.354], [0.199, 8.285, 4.543], [9.477, 0.493, 3.066], [8.814, 6.058, 0.6], [5.624, 6.869, 4.157], [1.924, 8.933, 7.556]]}}, "structure_relaxed_by_dft": {"cubic_cell_side_angstrom": 10.634, "positions_angstrom": {"Hf": [[9.674, 0.533, 8.905], [4.673, 6.229, 7.707], [0.303, 3.068, 4.147], [3.179, 4.227, 4.053], [1.684, 0.844, 5.904], [7.922, 3.993, 8.577], [7.532, 8.72, 2.491], [2.847, 3.377, 0.844], [2.56, 3.898, 7.264], [1.006, 5.916, 9.208], [8.16, 6.619, 5.868], [8.007, 7.874, 8.819], [7.029, 0.54, 0.177], [10.186, 2.962, 0.575], [4.797, 9.466, 8.032], [4.221, 9.55, 0.584], [4.427, 9.84, 4.792], [2.128, 0.621, 2.4], [2.265, 1.04, 9.214], [5.578, 6.092, 0.658], [5.317, 1.66, 3.132], [7.704, 9.998, 5.577], [5.881, 4.061, 5.461], [1.09, 5.879, 2.07], [8.121, 4.145, 3.043]], "O": [[0.017, 2.075, 6.09], [0.186, 10.39, 2.032], [7.123, 8.099, 4.536], [9.334, 2.443, 2.486], [2.979, 5.543, 8.693], [3.23, 2.957, 9.427], [9.201, 9.385, 4.03], [9.195, 2.546, 8.136], [0.939, 7.571, 8.035], [6.096, 1.791, 1.358], [9.994, 6.861, 5.151], [9.073, 7.719, 1.681], [9.057, 4.366, 10.204], [8.121, 9.819, 9.402], [8.204, 10.589, 1.919], [0.067, 9.7, 10.081], [5.852, 9.967, 6.415], [1.154, 4.467, 0.203], [9.236, 3.765, 4.816], [2.274, 9.434, 1.277], [6.542, 2.622, 9.34], [0.77, 4.508, 7.852], [6.204, 10.605, 4.054], [1.186, 4.854, 3.865], [4.241, 7.94, 4.415], [4.812, 3.983, 7.47], [4.568, 2.718, 4.92], [2.925, 1.199, 0.53], [8.828, 1.514, 10.53], [7.375, 3.4, 6.625], [3.36, 10.162, 6.585], [7.237, 7.041, 10.534], [1.12, 7.089, 0.414], [8.519, 1.081, 4.693], [6.069, 7.216, 2.382], [2.925, 5.108, 2.097], [2.643, 1.858, 7.397], [1.143, 2.589, 1.963], [4.987, 5.127, 3.78], [0.896, 0.036, 7.819], [2.049, 2.957, 5.256], [5.3, 10.587, 9.671], [8.599, 0.431, 7.071], [7.29, 5.072, 1.44], [5.9, 5.301, 9.245], [4.359, 7.603, 0.23], [5.966, 7.837, 8.323], [2.975, 9.723, 9.173], [9.583, 6.837, 9.697], [0.6, 1.014, 3.977], [1.118, 9.231, 5.699], [3.525, 2.58, 2.653], [4.688, 4.225, 0.472], [4.203, 10.485, 2.47], [5.929, 6.162, 6.081], [3.551, 7.878, 7.453], [6.739, 2.982, 3.801], [9.84, 5.008, 1.951], [2.926, 0.451, 4.33], [8.182, 5.87, 7.715], [8.312, 8.413, 6.837], [3.373, 5.19, 5.899], [7.422, 5.523, 4.31], [0.56, 1.828, 9.84], [0.936, 7.706, 2.99], [6.242, 9.474, 1.1]], "Ti": [[0.557, 8.865, 0.9], [8.881, 2.21, 6.251], [5.039, 3.587, 9.337], [0.089, 8.304, 4.464], [9.464, 0.562, 3.089], [8.757, 6.149, 0.601], [5.62, 6.811, 4.128], [1.9, 8.909, 7.512]]}}, "run_times": ["melt and quench on the learned potential PET-MAD-S 1.6, 6 runs (99 to 102 atoms): 7,984 to 8,652 s each on 4 vCPUs (AMD EPYC).", "r²SCAN+rVV10 relaxation in VASP, 6 runs (99 to 102 atoms): 374 to 1,021 s each on 16 vCPUs (AMD EPYC, Intel Xeon).", "r²SCAN response to a field in VASP, 4 runs (99 to 102 atoms): 956 to 2,204 s each on 16 vCPUs (AMD EPYC, Intel Xeon).", "r²SCAN+rVV10 force constants in VASP, 4 runs (99 to 102 atoms): 740 to 1,747 s each on 16 vCPUs (AMD EPYC, Intel Xeon).", "r²SCAN+rVV10 elastic constants in VASP, 6 runs (99 to 102 atoms): 1,173 to 2,458 s each on 16 vCPUs (AMD EPYC, Intel Xeon).", "HSE06 levels in VASP, 4 runs (99 to 102 atoms): 217 to 333 s each on 16 vCPUs (AMD EPYC, Intel Xeon).", "r²SCAN optical spectrum in VASP, 4 runs (99 to 102 atoms): 573 to 1,189 s each on 16 vCPUs (AMD EPYC, Intel Xeon)."]}